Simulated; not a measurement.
{"formula": "AuGeTe", "space_group": "P2_1/c", "property": "Bader charges", "method": {"name": "r²SCAN+rVV10, with Bader's analysis of the density", "program": "our DFT code", "known_error": "In our tests on over 100 crystals, our DFT code's and VASP's mean charges of an element differed by 0.01 e in the median, and by about 0.3 e at most, in perchlorates, where our DFT code's match a calculation with all the electrons."}, "notes": ["A Bader charge is not an oxidation state: in a salt it's usually smaller, and in an alloy it also counts how the atoms share the space.", "Our own script averages the atoms' charges, and gives any maximum of the density on a bond between two like atoms of a non-metal or metalloid to those atoms.", "Electrons between the atoms, as in an electride, count as an atom's unless the density has a maximum there.", "The values leave out spin–orbit coupling."], "caution": "The crystal's structure or ground state is in some doubt; see the notes after the results.", "values": {"mean_charges_e": {"Au": -0.36, "Ge": 0.49, "Te": -0.13}, "mean_basin_volumes_Å3": {"Au": 24.3, "Ge": 19.7, "Te": 30.4}}, "structure": {"cell": {"a": 6.882, "b": 6.931, "c": 6.844, "beta": 114.26}, "sites": [["Au", "4e", 0.2411, 0.0265, 0.1107], ["Ge", "4e", 0.1831, 0.1493, 0.4299], ["Te", "4e", 0.2545, 0.6346, 0.2402]], "relaxed_in": "r²SCAN+rVV10", "starting_structure": "a calculated one from the Alexandria database"}, "ground_state": {"method": "r²SCAN+rVV10", "program": "our DFT code", "energy_above_hull_meV_per_atom": 49, "magnetic_order": "none"}, "notes_on_the_results": {"notes": ["The remaining notes are on the crystal's structure and ground state.", "Another structure of this formula, one from Alexandria in space group Pmn2_1, lies 10 meV per atom below the crystal."]}, "run_times": {"this_property": ["Our DFT code, r²SCAN+rVV10 single point with Bader charges (12 atoms, 300 k-points): 33 s on 16 vCPUs (Intel Xeon)."]}}